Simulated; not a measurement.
{"formula": "Na2YOsO6", "space_group": "P2_1/c", "property": "electric field gradients and quadrupole couplings", "method": {"name": "r²SCAN", "program": "dft", "known_error": "These runs use the DFT code's usual PAW data, as the ground state did."}, "notes": ["The gradients are for atoms at rest. Vzz is the tensor's principal value of largest size. A coupling is the size of eQVzz/h, for the isotope's tabulated quadrupole moment Q (Stone, IAEA, INDC(NDS)-0833, 2021). A site's number counts its element's sites in the structure's order.", "Spin–orbit coupling is left out, which can move the gradients at and beside Os. In our tests it moved some heavy elements' by next to nothing, and Bi's in Bi₂Se₃ by over half.", "We haven't compared a gradient at Os with measurement, so the known error doesn't cover it.", "The gradients are those of the magnetic state, whose order, uneven filling of the orbitals or slight distortion can give a site a gradient or an asymmetry that the structure's symmetry forbids. Where it makes a site's atoms differ, the largest is given. An NQR line leaves out the hyperfine field of that order, which would split it.", "The gradient at Os depends on how its open d shell is filled, which spin–orbit coupling, left out here, can change. In our tests on four salts of Fe with nearly degenerate d orbitals, the splittings were mostly 1.6 to 3 times too large.", "The remaining notes are on the crystal's structure and ground state.", "Without a U, r²SCAN can turn an insulating oxide or halide with moments into a metal.", "The magnetic orders were compared without spin–orbit coupling, which is strong on Os, and can change which is lowest.", "r²SCAN can give a metal moments that are too large, or that the real one lacks, and can choose the wrong order."], "caution": "Some of these results are doubtful; see the notes after them.", "values": {"sites": {"Na": {"Vzz_1e21_V_per_m2": -0.65, "asymmetry": 0.2, "isotope": "23Na", "quadrupole_coupling_size_MHz": 1.65, "highest_NQR_line_MHz": 0.829}, "Y": {"Vzz_1e21_V_per_m2": 2.1, "asymmetry": 0.42}, "Os": {"Vzz_1e21_V_per_m2": -4.03, "asymmetry": 0.49, "Vzz_axis": "at 31° to its shortest bond (to O)", "isotope": "189Os", "quadrupole_coupling_size_MHz": 83.9, "highest_NQR_line_MHz": 43.6}, "O1": {"Vzz_1e21_V_per_m2": 3.44, "asymmetry": 0.23, "isotope": "17O", "quadrupole_coupling_size_MHz": 2.13, "highest_NQR_line_MHz": 0.633}, "O2": {"Vzz_1e21_V_per_m2": 3.22, "asymmetry": 0.4, "isotope": "17O", "quadrupole_coupling_size_MHz": 1.99, "highest_NQR_line_MHz": 0.581}, "O3": {"Vzz_1e21_V_per_m2": 3.28, "asymmetry": 0.21, "isotope": "17O", "quadrupole_coupling_size_MHz": 2.03, "highest_NQR_line_MHz": 0.605}}}, "structure": {"cell": {"a": 5.554, "b": 5.678, "c": 9.66, "beta": 124.61}, "sites": [["Na", "4e", 0.2599, 0.0413, 0.7499], ["Y", "2a", 0, 0, 0], ["Os", "2d", 0.5, 0, 0.5], ["O", "4e", 0.1855, 0.0263, 0.2734], ["O", "4e", 0.2702, 0.6838, 0.0439], ["O", "4e", 0.3709, 0.2273, 0.049]], "relaxed_in": "r²SCAN", "starting_structure": "a calculated one from the Alexandria database"}, "ground_state": {"method": "r²SCAN", "program": "dft", "energy_above_hull_meV_per_atom": 18, "magnetic_order": "antiferromagnetic", "kind_of_order_is_decided_in_this_method": false}, "notes_on_the_results": {"notes": ["At Os, a coarser mesh of k-points changes the gradient by 21%.", "By Löwdin's projections in the DFT code, Os's d orbitals hold 5.46 electrons, and dxy + dx²−y² − (dxz + dyz)/2 − dz² is −0.03, with z along the axis of Vzz. These counts move charge from anions to cations, so they compare only between sites with like neighbours, and to about 0.03 electron. A positive imbalance makes Vzz more positive, but uneven p orbitals, which aren't counted, often outweigh it.", "At Na, Y, O1, O2 and O3, a coarser mesh of k-points may change the gradient by up to a quarter, or by 0.04 × 10²¹ V/m² where it is small.", "The remaining notes are on the crystal's structure and ground state.", "The magnetic order is undecided, since the lowest states are too close to rank with confidence."]}, "run_times": {"this_property": ["r²SCAN single point with electric field gradients (40 atoms, 224 k-points, spin-polarised): 5.5 min on 16 vCPUs (Intel Xeon).", "r²SCAN single point with electric field gradients on a coarser k-mesh as a check (40 atoms, 120 k-points, spin-polarised): 2.9 min on 16 vCPUs (Intel Xeon).", "r²SCAN single point (40 atoms, 240 k-points, spin-polarised): 3.5 min on 16 vCPUs (Intel Xeon).", "Together these used 3.2 vCPU-hours."]}}